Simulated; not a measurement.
{"formula": "Sn2BiAs", "space_group": "R-3m", "property": "Mössbauer parameters", "of": {"nucleus": "119Sn"}, "method": {"name": "r²SCAN+rVV10", "program": "dft", "known_error": "In our tests its isomer shifts missed 27 measured ones by 0.12 mm/s on average, and its splittings were typically a quarter off, and too large for tin(II)."}, "notes": ["The parameters are for atoms at rest. Velocities are for the γ ray of 23.87 keV. The splitting has the sign of eQVzz, for the excited level's tabulated quadrupole moment Q of −132 mb (Stone, IAEA, INDC(NDS)-0833, 2021).", "The isomer shift is against CaSnO₃ or SnO₂, from the density at the nucleus by a straight line that is fitted to the measured shifts of 27 sites. How well it ranks similar crystals hasn't been tested.", "Spin–orbit coupling is left out, which can move the gradients at and beside Sn and Bi. In our tests it moved some heavy elements' by next to nothing, and Bi's in Bi₂Se₃ by over half."], "caution": "Some of these results are doubtful; see the notes after them.", "structure": {"cell": {"a": 4.21, "c": 21.19}, "sites": [["Sn", "6c", 0, 0, 0.2413], ["Bi", "3a", 0, 0, 0], ["As", "3b", 0, 0, 0.5]], "relaxed_in": "r²SCAN+rVV10", "starting_structure": "a calculated one from the Alexandria database"}, "values": {"sites": {"Sn": {"isomer_shift_mm_per_s": 2.61, "quadrupole_splitting_mm_per_s": 0.02}}}, "ground_state": {"method": "r²SCAN+rVV10", "program": "dft", "energy_above_hull_meV_per_atom": 80, "magnetic_order": "none"}, "notes_on_the_results": {"notes": ["At Sn, a coarser mesh of k-points changes the quadrupole splitting by 0.01 mm/s.", "So its gradient, in 10²¹ V/m², isn't given as a value: Vzz = −0.27 along c and η = 0.", "By Löwdin's projections, Sn's valence shell holds 1.61 s and 2.23 p electrons, of which the p orbital along the axis of Vzz holds 0.75 electrons, and the two across it 0.74 each on average. These counts move charge from anions to cations, so they compare only between sites with like neighbours, and to about 0.03 electron. In our tests an imbalance of under 0.2 electron followed the gradient poorly. In a few test crystals an s electron was worth about +3.6 mm/s of shift, and a p electron −0.4."]}, "run_times": {"this_property": ["r²SCAN+rVV10 single point with electric field gradients, 2 runs (4 atoms): 10 s (4,000 k-points) and 33 s (10,584 k-points) on 16 vCPUs.", "r²SCAN+rVV10 single point (4 atoms, 2,048 k-points): 47 s on 4 vCPUs (Intel Xeon).", "Together these used 15 vCPU-minutes."]}}